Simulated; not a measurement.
{"material": "amorphous Mg₂Y₂O₅ on Ge", "family": "amorphous insulators on silicon, germanium and other cubic channels", "design": {"channel": "Ge", "host": "Y", "guest": "Mg", "share": 0.5, "nitrogen": 0}, "what": "one cell of amorphous Mg₂Y₂O₅", "formula": "Mg24Y24O60", "method": "Quenched from the melt with the learned potential PET-MAD, which also gave the vibrations, and relaxed with its cell in r²SCAN (our DFT code). The gap with vibrations is from one snapshot, so its difference from the gap at rest is noisy. A gap is at Γ. It passes over one filled level for every 20 anions, and up to as many empty ones that are spread over fewer than ten atoms. The optical permittivity is from r²SCAN in VASP.", "check_against_measurements": {"summary": "This method failed its check, against internal photoemission from one group on 12 channels and photoemission from seven groups on silicon. Between channels, a change in the insulator's conduction edge over the channel's valence edge was 0.68 eV off (root mean square), where 0.5 was allowed and predicting no change gives 0.70. A change of insulator was 0.69 eV off for electrons, against 0.64, and 0.87 for holes, against 0.92. Without silica, both were about twice as far off as predicting no change. Against internal photoemission, the conduction edges of insulators other than silica lay 0.5 eV too low on silicon, on average, and 0.5 eV too high on germanium. Barriers for holes were 0.7 eV too high on average, and Al₂O₃'s and HfO₂'s on silicon 0.9 to 2.3 eV too high. Nine of the alloy channels weren't compared, SiGe among them. The channel's gap, which the barrier for electrons subtracts, is unchecked, as are the density, the permittivity and the bonds.", "properties": {}}, "caveats": ["By our own rule, a cell is partly crystallised if its cations' strongest Bragg peak is over half a perfect crystal's. Glassy ones have 0.15 to 0.4 of it, and some lie between.", "The hybrid's gaps of these glasses can miss those of real films by about 2 eV either way. Silica's is 9.9 eV against a measured 8.9 (Afanas'ev and Stesmans, 2000)."], "quench_ps": 13.8, "partly_crystallised": false, "density_g_cm3": 4.231, "optical_permittivity_zz": 3.451, "gap_ev": {"r2scan": 3.955, "hse06": 4.907, "dielectric_dependent_pbe0": 5.996, "dielectric_dependent_pbe0_with_vibrations": 5.712}, "cations": {"Mg": {"anions_around": 4.417, "median_bond_angstrom": 2.011}, "Y": {"anions_around": 6.375, "median_bond_angstrom": 2.29}}, "largest_force_left_ev_angstrom": 0.038, "structure_from_learned_potential": {"lattice_angstrom": [[11.297, 0.0, 0.0], [0.0, 11.297, 0.0], [0.0, 0.0, 11.297]], "sites_fractional": [["Y", 0.8639, 0.0883, 0.4097], ["O", 0.1959, 0.6597, 0.4761], ["O", 0.9587, 0.2448, 0.5123], ["Y", 0.2451, 0.4837, 0.2795], ["Mg", 0.03, 0.9478, 0.0313], ["Y", 0.3619, 0.9047, 0.0931], ["O", 0.676, 0.72, 0.0037], ["Mg", 0.382, 0.3217, 0.8069], ["Mg", 0.1212, 0.3381, 0.5819], ["O", 0.0128, 0.8918, 0.2034], ["Mg", 0.8738, 0.9566, 0.8483], ["O", 0.9775, 0.2916, 0.925], ["Y", 0.9522, 0.1998, 0.0997], ["Mg", 0.1051, 0.7542, 0.1442], ["Mg", 0.0873, 0.27, 0.3562], ["Mg", 0.4716, 0.4045, 0.1167], ["Y", 0.1081, 0.4052, 0.8389], ["Y", 0.6154, 0.9142, 0.3677], ["Mg", 0.5912, 0.8626, 0.9284], ["O", 0.9523, 0.7619, 0.0281], ["O", 0.5179, 0.2439, 0.058], ["O", 0.047, 0.9527, 0.8588], ["O", 0.0087, 0.1314, 0.2884], ["Y", 0.6259, 0.4399, 0.645], ["O", 0.3284, 0.0095, 0.9267], ["O", 0.4157, 0.677, 0.7208], ["Mg", 0.8514, 0.4032, 0.9517], ["O", 0.9457, 0.6991, 0.5357], ["O", 0.7562, 0.3741, 0.8108], ["O", 0.439, 0.7777, 0.9568], ["O", 0.4624, 0.864, 0.4976], ["O", 0.6988, 0.2609, 0.6033], ["O", 0.5983, 0.596, 0.4972], ["O", 0.7154, 0.7411, 0.2683], ["Y", 0.6098, 0.0799, 0.6799], ["O", 0.2543, 0.2827, 0.9248], ["Y", 0.0623, 0.742, 0.8584], ["O", 0.1757, 0.7691, 0.7003], ["O", 0.5146, 0.4298, 0.8233], ["Mg", 0.5163, 0.501, 0.3841], ["O", 0.0569, 0.49, 0.6553], ["Y", 0.8665, 0.2445, 0.7122], ["O", 0.4608, 0.134, 0.551], ["Y", 0.6025, 0.2173, 0.4342], ["Mg", 0.2709, 0.6255, 0.0111], ["Y", 0.8696, 0.5953, 0.7039], ["O", 0.0792, 0.2211, 0.7177], ["Y", 0.5245, 0.6121, 0.876], ["O", 0.5473, 0.9017, 0.7592], ["Mg", 0.6197, 0.3045, 0.9021], ["O", 0.2074, 0.1979, 0.4741], ["O", 0.0811, 0.3363, 0.1837], ["Mg", 0.4611, 0.1133, 0.9479], ["O", 0.7659, 0.998, 0.2626], ["O", 0.239, 0.831, 0.2274], ["Y", 0.5736, 0.7506, 0.621], ["O", 0.2044, 0.5737, 0.8591], ["O", 0.1407, 0.4212, 0.4253], ["O", 0.2135, 0.9298, 0.4607], ["O", 0.2622, 0.0176, 0.6923], ["O", 0.8808, 0.7939, 0.7633], ["O", 0.7226, 0.8097, 0.512], ["Mg", 0.2174, 0.2411, 0.1003], ["O", 0.1057, 0.1029, 0.05], ["O", 0.7958, 0.0737, 0.7519], ["O", 0.4813, 0.8289, 0.2401], ["Y", 0.3358, 0.8587, 0.7978], ["O", 0.9182, 0.5109, 0.3476], ["Mg", 0.3553, 0.2732, 0.5422], ["Mg", 0.8564, 0.3708, 0.4441], ["Mg", 0.1037, 0.8017, 0.5381], ["Y", 0.1536, 0.0002, 0.2839], ["O", 0.4308, 0.5552, 0.0461], ["O", 0.5511, 0.1063, 0.2834], ["Mg", 0.0434, 0.5594, 0.4767], ["Y", 0.83, 0.8533, 0.1543], ["O", 0.6712, 0.6185, 0.7404], ["Mg", 0.9928, 0.4935, 0.1867], ["O", 0.1435, 0.5858, 0.1509], ["Mg", 0.4242, 0.184, 0.2083], ["O", 0.7624, 0.2759, 0.058], ["O", 0.3982, 0.5969, 0.3079], ["O", 0.9424, 0.5534, 0.8768], ["Mg", 0.8643, 0.8499, 0.5977], ["Y", 0.2521, 0.5878, 0.6628], ["O", 0.7684, 0.2732, 0.3267], ["Mg", 0.3578, 0.9986, 0.5425], ["O", 0.852, 0.0098, 0.0265], ["O", 0.6894, 0.05, 0.4933], ["Y", 0.1711, 0.1062, 0.8628], ["O", 0.3387, 0.3338, 0.204], ["O", 0.4895, 0.3707, 0.4876], ["Y", 0.5569, 0.6671, 0.1679], ["O", 0.8444, 0.502, 0.0971], ["Y", 0.1123, 0.0755, 0.5846], ["O", 0.1987, 0.7922, 0.9933], ["O", 0.5601, 0.9951, 0.0299], ["O", 0.8021, 0.483, 0.562], ["Mg", 0.8351, 0.6403, 0.9906], ["Y", 0.6732, 0.1124, 0.1277], ["Mg", 0.7447, 0.3936, 0.1938], ["O", 0.9724, 0.9589, 0.5219], ["O", 0.2822, 0.3764, 0.6707], ["O", 0.5959, 0.4725, 0.2286], ["Y", 0.7797, 0.6411, 0.4246], ["O", 0.5152, 0.1941, 0.81], ["O", 0.2975, 0.0808, 0.1806], ["Y", 0.3362, 0.7692, 0.3777]]}, "structure_after_r2scan": {"lattice_angstrom": [[11.336, 0.108, 0.075], [0.108, 11.261, 0.206], [0.075, 0.206, 11.311]], "sites_fractional": [["Y", 0.8622, 0.0867, 0.4101], ["O", 0.1974, 0.6638, 0.4794], ["O", 0.96, 0.2436, 0.5114], ["Y", 0.2493, 0.4828, 0.2795], ["Mg", 0.0101, 0.9544, 0.0303], ["Y", 0.3619, 0.9045, 0.0897], ["O", 0.6773, 0.7133, 0.004], ["Mg", 0.384, 0.3268, 0.8107], ["Mg", 0.127, 0.3406, 0.5875], ["O", 0.0085, 0.8894, 0.1992], ["Mg", 0.8683, 0.9518, 0.841], ["O", 0.992, 0.2972, 0.945], ["Y", 0.9571, 0.2157, 0.1194], ["Mg", 0.1079, 0.755, 0.1373], ["Mg", 0.0934, 0.2694, 0.3669], ["Mg", 0.4744, 0.4021, 0.1169], ["Y", 0.1086, 0.4065, 0.8397], ["Y", 0.6134, 0.9176, 0.3651], ["Mg", 0.5936, 0.8643, 0.9288], ["O", 0.9542, 0.7515, 0.0329], ["O", 0.5203, 0.244, 0.0526], ["O", 0.0407, 0.9555, 0.8609], ["O", 0.0149, 0.1337, 0.2993], ["Y", 0.6247, 0.4418, 0.6429], ["O", 0.3247, 0.0117, 0.9237], ["O", 0.4137, 0.6813, 0.7244], ["Mg", 0.8537, 0.398, 0.9502], ["O", 0.9445, 0.6995, 0.5356], ["O", 0.76, 0.3696, 0.8104], ["O", 0.4445, 0.7782, 0.9609], ["O", 0.4598, 0.8673, 0.4945], ["O", 0.6949, 0.2619, 0.5984], ["O", 0.5974, 0.5973, 0.4976], ["O", 0.7077, 0.7368, 0.2696], ["Y", 0.6086, 0.0798, 0.6777], ["O", 0.2574, 0.2783, 0.9273], ["Y", 0.0591, 0.7408, 0.8589], ["O", 0.1715, 0.7709, 0.7003], ["O", 0.5163, 0.433, 0.8227], ["Mg", 0.5172, 0.5049, 0.3848], ["O", 0.0583, 0.4918, 0.6566], ["Y", 0.8619, 0.2462, 0.6995], ["O", 0.4621, 0.1334, 0.5484], ["Y", 0.602, 0.2211, 0.43], ["Mg", 0.2714, 0.621, 0.009], ["Y", 0.8696, 0.5928, 0.7034], ["O", 0.0739, 0.223, 0.7219], ["Y", 0.5282, 0.6145, 0.8758], ["O", 0.5551, 0.8994, 0.7582], ["Mg", 0.6195, 0.3031, 0.899], ["O", 0.2123, 0.2017, 0.4876], ["O", 0.0872, 0.3389, 0.1933], ["Mg", 0.4538, 0.1174, 0.9464], ["O", 0.772, 0.9952, 0.2604], ["O", 0.2374, 0.828, 0.223], ["Y", 0.5707, 0.7547, 0.6204], ["O", 0.2039, 0.5713, 0.8603], ["O", 0.1432, 0.4234, 0.4277], ["O", 0.2119, 0.9339, 0.4549], ["O", 0.2588, 0.0164, 0.692], ["O", 0.8817, 0.7912, 0.7632], ["O", 0.7219, 0.8109, 0.511], ["Mg", 0.22, 0.2426, 0.1026], ["O", 0.0962, 0.0985, 0.0611], ["O", 0.7966, 0.0735, 0.7418], ["O", 0.4803, 0.8326, 0.2394], ["Y", 0.3271, 0.8575, 0.8034], ["O", 0.9238, 0.5203, 0.3483], ["Mg", 0.3584, 0.2747, 0.5495], ["Mg", 0.8621, 0.3748, 0.4393], ["Mg", 0.1017, 0.8054, 0.5372], ["Y", 0.1489, 0.9968, 0.2733], ["O", 0.4318, 0.5533, 0.0451], ["O", 0.5579, 0.1078, 0.2806], ["Mg", 0.0472, 0.5631, 0.4781], ["Y", 0.8276, 0.8428, 0.1563], ["O", 0.6721, 0.6184, 0.7364], ["Mg", 0.9959, 0.4978, 0.1877], ["O", 0.1476, 0.585, 0.1485], ["Mg", 0.4274, 0.1789, 0.204], ["O", 0.765, 0.2707, 0.0598], ["O", 0.3974, 0.5998, 0.307], ["O", 0.9415, 0.5504, 0.8761], ["Mg", 0.8619, 0.8483, 0.5968], ["Y", 0.2529, 0.5915, 0.6652], ["O", 0.7767, 0.276, 0.3277], ["Mg", 0.3532, 0.0039, 0.5381], ["O", 0.8296, 0.9878, 0.0152], ["O", 0.6877, 0.0511, 0.4903], ["Y", 0.1636, 0.1091, 0.8688], ["O", 0.3419, 0.3315, 0.2052], ["O", 0.4892, 0.3736, 0.4905], ["Y", 0.5521, 0.6686, 0.1658], ["O", 0.849, 0.4919, 0.0979], ["Y", 0.1077, 0.0757, 0.5882], ["O", 0.2043, 0.7892, 0.9827], ["O", 0.5525, 0.9953, 0.0283], ["O", 0.8052, 0.4786, 0.563], ["Mg", 0.8373, 0.6353, 0.9919], ["Y", 0.6768, 0.1033, 0.1164], ["Mg", 0.7414, 0.3895, 0.1911], ["O", 0.9725, 0.9574, 0.5239], ["O", 0.2832, 0.3786, 0.6754], ["O", 0.5936, 0.4688, 0.2285], ["Y", 0.7796, 0.6423, 0.4278], ["O", 0.5167, 0.1961, 0.8075], ["O", 0.2989, 0.0821, 0.1755], ["Y", 0.336, 0.7724, 0.3769]]}, "run_times": ["r²SCAN and HSE06 on the channel's crystal in our DFT code (8 atoms): 44 s on 16 vCPUs (Intel Xeon).", "melt, quench and vibrations of the glass with PET-MAD, 6 runs (108 atoms): 1,428 to 1,977 s each on 4 vCPUs (AMD EPYC).", "r²SCAN relaxation of the glass in our DFT code, 6 runs (108 atoms): 84 to 479 s each on 16 vCPUs (AMD EPYC, Intel Xeon).", "levels of the glass in our DFT code, once with HSE06 and twice with dielectric-dependent PBE0, 6 runs (108 atoms): 195 to 563 s each on 16 vCPUs (AMD EPYC, Intel Xeon).", "melt and quench of the insulator on the channel with PET-MAD, 10 runs (239 atoms): 524 to 2,145 s each on 16 vCPUs (AMD EPYC, Intel Xeon).", "r²SCAN relaxation of the stack in our DFT code, 10 runs (239 atoms): 228 to 944 s each on 16 vCPUs (AMD EPYC, Intel Xeon)."]}